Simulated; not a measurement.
{"step": "Ir(EtCp)(chd)* → Ir(chd)* + (EtCp)*", "covered_by": "O*, 8 in the cell, or 5.0 a nm²", "abbreviations": {"EtCp": "ethylcyclopentadienyl, C7H9", "chd": "1,3-cyclohexadiene, C6H8"}, "face": "Ir(111)", "about": "Part of a network of reactions for the thermal atomic layer deposition of Ir on itself. The slab was cut from the crystal at rev-vdW-DF2's lattice (a = 3.859 Å), and is 11.1 Å thick, with its lowest 67% of atoms held. In rev-vdW-DF2's tests of this slab with Cl, CO and an adatom, a finer k-mesh than the energies' moved an energy of adsorption by up to 0.02 eV (1.0%), a wider cell (where the site was the same) by 0.05 eV (2.3%), and more held layers by 0.06 eV (2.9%), where the percentages are of those energies' mean size.", "method": "Plane-wave PAW DFT in our DFT code. rev-vdW-DF2 made the structures and vibrations, from starts that learned potentials proposed, and r²SCAN+rVV10, optB88-vdW and RPBE are single points on those structures. optB88-vdW is close kin to rev-vdW-DF2, so their agreement shows little. RPBE has no dispersion, so it binds large fragments too weakly, to the slab and to each other. A star marks what is adsorbed. Energies are electronic, with no zero-point energy unless they say so. PET-MAD ran with D3 dispersion. The slab is Ir150, with its lowest 100 atoms held, in a cell of 1.61 nm² by 32.5 Å, with a dipole correction. Its k-mesh is 2×2 shifted for structures and 3×3 shifted for energies, which are extrapolated from a Gaussian smearing of 0.2 eV. Each energy had a search for lower electronic states. rev-vdW-DF2's also tested for a magnet, and the other methods have spin only where it found one. In a bond or a structure the slab's atoms are marked (s) and the layer's (l), and z is from the slab's highest atom under the layer alone. Atoms count as bonded within 1.22 times the sum of their covalent radii plus 0.1 Å, and hollows of different stacking aren't told apart. Wavenumbers are with the slab held still, so by the reduced mass the stretch of a bond to one of its atoms is too low, by up to about half where that atom is much the lighter. The layer is held still too, so the stretch of a heavy atom's bond to one of its light atoms can be several times too low. The layer's copies are spectators, and whatever the equation names is added to them. Every structure has that same count, which stay whole on the slab but are arranged anew, and its energy is taken against the layer alone, as its own search arranged it, which needn't be the lowest way. What is added can squeeze the spectators into the rest of a small cell, which can cost more than on a wide face at this coverage. Only a metal atom that is added, bare or in a complex, may bond to spectators, and not if one of its ligands is their like. Any other bond to one counts as another species, and so as another step. Whether such a layer would form, or last at a process's temperature, isn't tested here. Each reactant and product is at its lowest found, in a cell of its own with the whole layer. But Ir(EtCp)(chd)* was sought by landing the free molecule, so a lower form may lie behind a barrier. A path may pass through such a form, and the values still count from the given one.", "the_layer_alone_in_rev-vdW-DF2": {"copies_by_their_bonds": {"O to 3 Ir": 8}}, "search": "The learned potential PET-MAD began 64 scans, tried tops in 224 further arrangements of the spectators, and refined the lowest. DFT tried 2 of its lowest paths, and a lower one may exist. Moves between sites, of the spectators too, are taken to be faster than the step.", "known_errors": ["Against 15 barriers of small molecules on Ru, Rh, Ir and NiAl, derived from measurements (three are those of functionals that match molecular beams, one of them RPBE), the mean absolute error was 0.41 eV (46% of the mean size) in rev-vdW-DF2, 0.50 (55%) in r²SCAN+rVV10, 0.35 (39%) in optB88-vdW and 0.16 (18%) in RPBE. On average rev-vdW-DF2 put the 7 from the gas 0.56 eV (77%) too low, the 5 splittings on the surface 0.29 eV (31%) too low and the 3 recombinations 0.28 eV (22%) too high. In rev-vdW-DF2, 29 differences between them of over 0.2 eV (0.87 on average) were 58% off, and 86% had the right sign. So rev-vdW-DF2 missed our pass mark (0.2 eV and 25%, with differences under 50% off and 85% right in sign). RPBE met it. Trends between faces are barely tested. No measured case had a halogen, a precursor or a large ligand, or was on Mo or a silicide.", "In all 26 whole reactions that were checked against tabulated enthalpies (of metal halides, carbonyls and RuO₄), all four methods put the way from the gaseous precursor to the film too far uphill, by a mean 1.6 to 1.9 eV a molecule (47% to 57% of the mean size). Their spread doesn't show this error, and how it's shared among the steps is unknown.", "That check is of clean faces. Among spectators only two values were checked, water's binding among O on Ru and CO's barrier to burning among O on Rh (with 0.44 of a layer, against the measured 0.5), and the mean absolute error was 0.18 eV (20% of the mean size) in rev-vdW-DF2, 0.33 (37%) in r²SCAN+rVV10, 0.18 (21%) in optB88-vdW and 0.27 (30%) in RPBE. These are too few for a pass.", "A lower arrangement may exist. A fragment that is no step's reactant has seldom had such a start.", "Of 161 random states and tops on covered faces, a search twice as long from another seed found one lower by over 0.1 eV for 29 (18%), by 1.12 eV at most, and only a higher one for 25. It found one for 1 of the 2 that had none.", "In 14 random cases with no spin in the narrower cells, VASP's r²SCAN+rVV10 gave the saddles' heights over their two ends within 0.008 eV of this program's on average (1.0% of their mean size), and 0.04 eV at worst."], "outcome": "The top is a saddle that was converged on DFT's forces, with a negative curvature along its mode. DFT relaxations from its two sides gave the structures before and after it. Those could stop at 0.05 eV/Å, so either may be a shelf and no true minimum. It's the highest point of a path of several stages, not all of which DFT followed.", "top_above_the_reactants_eV": {"covered": {"rev-vdW-DF2": 0.92, "r²SCAN+rVV10": 0.75, "optB88-vdW": 0.96, "RPBE": 1.87, "range": "1.12 eV, 100% of their mean size (0.21 eV without RPBE)"}, "clean": {"rev-vdW-DF2": 0.42, "r²SCAN+rVV10": 0.38, "optB88-vdW": 0.55, "RPBE": 1.06}}, "top_above_the_free_molecule_eV": {"covered": {"rev-vdW-DF2": -0.39, "r²SCAN+rVV10": -0.87, "optB88-vdW": -0.52, "RPBE": 2.07, "range": "2.94 eV, 305% of their mean size (0.48 eV without RPBE)", "signs": "differ, but only by RPBE's"}, "clean": {"rev-vdW-DF2": -0.87, "r²SCAN+rVV10": -1.33, "optB88-vdW": -0.84, "RPBE": 1.61}}, "rise_of_the_top_from_the_clean_face_eV": {"rev-vdW-DF2": 0.48, "r²SCAN+rVV10": 0.46, "optB88-vdW": 0.33, "RPBE": 0.46, "range": "0.15 eV, 35% of their mean size (0.15 eV without RPBE)", "signs": "agree"}, "rates": {"about": "By transition-state theory, at kT/h over the highest in free energy of the top and the two sides, with no tunnelling, diffusion or count of equivalent paths. Where two fragments meet, a constant is per site, and is to be multiplied by both coverages. The adsorbate's atoms vibrate harmonically on a rigid slab, with imaginary modes and those under 50 cm⁻¹ raised to that, which understates the entropy of what is loosely bound. They leave out the layer's own vibrations and the entropy of its arrangements. The products apart have no energy here, so no rise to them is counted.", "°C": [200, 300, 400], "forward": {"rev-vdW-DF2_zero_point_change_to_the_top_eV": -0.13, "rev-vdW-DF2_prefactor_over_the_top_at_300_°C_per_s": "3.5e+11", "log10_rate_constant_per_s": {"rev-vdW-DF2": [3.1, 4.6, 5.6], "r²SCAN+rVV10": [4.9, 6.1, 6.9], "optB88-vdW": [2.7, 4.3, 5.4], "RPBE": [-6.9, -3.7, -1.4], "range": [11.8, 9.8, 8.3], "range_without_RPBE": [2.2, 1.8, 1.5]}}, "from_the_gas": {"about": "Of an ideal gas that is trapped at every collision, and then either leaves or takes this step, on 15 sites a nm². It assumes a free way to where the path begins, which may be a ready hole in the layer, so the real chance may be orders of magnitude lower.", "collisions_per_site_and_s_at_10_Pa": [4200.0, 3800.0, 3500.0], "log10_chance_per_collision_if_the_way_in_is_free": {"rev-vdW-DF2": [-1.4, -2.1, -2.6], "r²SCAN+rVV10": [0.0, 0.0, 0.0], "optB88-vdW": [-0.3, -1.1, -1.7], "RPBE": [-27.6, -23.8, -21.1], "range": [27.6, 23.8, 21.1], "range_without_RPBE": [1.4, 2.1, 2.6]}}}, "in_rev-vdW-DF2": {"apart": {"Ir(EtCp)(chd)*": "C to 1 Ir"}, "along_the_path": {"before": {"eV_against_the_top_on_the_structures_mesh": -0.41, "parting_Ir1–C16_Å": 2.18, "bonded": "C to 1 Ir (×3)"}, "top": {"eV_against_the_top_on_the_structures_mesh": 0.0, "parting_Ir1–C16_Å": 2.26, "bonded": "C to 1 Ir (×3)"}, "after": {"eV_against_the_top_on_the_structures_mesh": -2.72, "parting_Ir1–C16_Å": 5.33, "bonded": "Ir to 3 Ir; C to 1 Ir (×5); Ir to a spectator's O"}}, "at_the_top": {"bonds_to_the_slab_Å": {"C10–Ir(s)": [2.22], "C12–Ir(s)": [2.17], "C14–Ir(s)": [2.1]}, "own_bonds_Å": {"C2–C6": 1.52, "C6–C9": 1.49, "C9–C10": 1.46, "C10–C12": 1.51, "Ir1–C14": 2.34, "C12–C14": 1.52, "Ir1–H15": 1.87, "C14–H15": 1.18, "Ir1–C16": 2.26, "C9–C16": 1.39, "C14–C16": 1.48, "Ir1–C18": 2.09, "Ir1–C20": 2.08, "C18–C20": 1.45, "Ir1–C22": 2.15, "C20–C22": 1.44, "C22–C24": 1.51, "C24–C27": 1.54, "Ir1–C30": 2.14, "C18–C30": 1.43, "C27–C30": 1.51}, "bader_charge_e": 0.45, "bader_charges_e": {"Ir1": 0.51, "C2": 0.02, "C6": 0.05, "C9": 0.01, "C10": -0.1, "C12": -0.08, "C14": -0.18, "C16": -0.19, "C18": -0.07, "C20": -0.07, "C22": -0.06, "C24": 0.05, "C27": 0.06, "C30": -0.06}, "work_function_eV": {"the_layer_alone": 6.11, "with_it": 4.35}, "wavenumbers_cm-1": "53i 25 44 58 70 78 83 97 124 146 161 193 222 234 254 292 328 379 386 435 459 462 512 560 567 589 600 608 634 729 743 749 768 827 834 864 873 876 885 894 901 935 937 945 986 991 995 1000 1034 1042 1046 1059 1101 1122 1126 1164 1167 1210 1219 1228 1253 1264 1301 1322 1332 1363 1374 1384 1394 1402 1432 1433 1439 1443 1448 1456 2218 2786 2802 2909 2915 2927 2931 2942 2965 2980 2989 3019 3035 3038 3041 3078 3089", "to_the_nearest_spectators_Å": ["Ir1–O(l) 2.71", "H23–O(l) 2.77", "H25–O(l) 2.80"], "structure_Å": "Ir1 0.00 0.00 3.43; C2 0.47 -4.49 3.67; H3 1.15 -4.32 2.81; H4 0.69 -3.74 4.44; H5 0.71 -5.48 4.08; C6 -0.99 -4.44 3.24; H7 -1.66 -4.68 4.08; H8 -1.19 -5.23 2.48; C9 -1.44 -3.13 2.67; C10 -2.77 -2.90 2.10; H11 -3.60 -3.50 2.48; C12 -2.96 -1.41 1.93; H13 -3.65 -0.92 2.63; C14 -1.52 -0.92 1.91; H15 -1.46 0.20 2.28; C16 -0.69 -1.97 2.56; H17 0.43 -1.99 2.56; C18 0.63 0.29 5.40; H19 0.41 -0.46 6.16; C20 -0.34 1.29 5.03; H21 -1.32 1.33 5.49; C22 0.05 2.10 3.90; H23 -0.73 2.69 3.43; C24 1.46 2.62 3.76; H25 1.61 2.96 2.72; H26 1.57 3.51 4.39; C27 2.49 1.53 4.12; H28 3.12 1.30 3.25; H29 3.18 1.86 4.92; C30 1.80 0.26 4.56; H31 2.43 -0.63 4.63; Ir(s) -2.53 -3.36 -0.06; Ir(s) -3.79 -0.99 -0.03; Ir(s) -1.11 -0.90 -0.14; O(l) 1.52 0.65 1.28; O(l) -2.43 2.96 1.25; O(l) 1.68 5.34 1.24"}}, "notes": ["On the clean face, the saddle's mode hardly changes the reacting Ir–C distance, so it's mainly another motion, such as a turn, a slide or an approach to the slab.", "In RPBE the reactant lies above the free molecule at this structure, so barriers and rates from that state mean little there."], "doubts": ["The barrier to getting through the layer from the gas has no estimate here, and may be what limits this step.", "Some of these results are doubtful; see the notes after them."], "notes_on_the_results": {"doubts": ["In rev-vdW-DF2 1 of 5 starts of Ir(EtCp)(chd)* didn't stay as they were. The lowest of those became IrH(cyclo[CCHCH2CH2CHCH])(EtCp)*, 0.15 eV below the given state, which may be short-lived."]}, "run_times": ["a search for a fragment's layers with the learned potential PET-MAD (179 atoms): 2,130 s on 16 vCPUs (AMD EPYC).", "anneals by molecular dynamics, and relaxations with a learned potential, and not DFT (158 atoms): 141 s on one shared H100.", "relaxations with a learned potential, and not DFT (158 atoms): 1 s on one shared H100.", "rev-vdW-DF2 relaxation of a slab in our DFT code, 4 runs (158 atoms): 162 to 243 s each on 16 vCPUs (AMD EPYC).", "a run of our DFT code that needed more memory, 3 runs (158 to 189 atoms): 204 to 546 s each on 16 vCPUs (AMD EPYC, Intel Xeon).", "rev-vdW-DF2 single point on a slab in our DFT code, with a search for lower electronic states, 3 runs (158 to 189 atoms): 683 to 799 s each on 32 vCPUs (AMD EPYC).", "a search for a fragment's poses with the learned potential PET-MAD (181 atoms): 1,815 s on 16 vCPUs (AMD EPYC).", "a search for a step's saddles with the learned potential PET-MAD, 2 runs (181 to 189 atoms): 5,127 to 13,305 s each on 16 vCPUs (AMD EPYC).", "a search for a fragment's poses among spectators with the learned potential PET-MAD (189 atoms): 1,048 s on 16 vCPUs (AMD EPYC).", "rev-vdW-DF2 search for a saddle and its ends in our DFT code, with the learned potential PET-MAD choosing the steps (189 atoms): 4,921 s on 16 vCPUs (AMD EPYC).", "r²SCAN+rVV10 single point on a slab in our DFT code, with a search for lower electronic states, 2 runs (158 to 189 atoms): 733 to 2,881 s each on 16 vCPUs (AMD EPYC, Intel Xeon).", "optB88-vdW single point on a slab in our DFT code, with a search for lower electronic states, 2 runs (158 to 189 atoms): 217 to 971 s each on 16 vCPUs (AMD EPYC, Intel Xeon).", "RPBE single point on a slab in our DFT code, with a search for lower electronic states, 2 runs (158 to 189 atoms): 166 to 263 s each on 16 vCPUs (AMD EPYC).", "rev-vdW-DF2 single point on a slab in our DFT code, with a search for lower electronic states (158 atoms): 92 s on 16 vCPUs (AMD EPYC).", "rev-vdW-DF2 force constants of an adsorbate by finite differences in our DFT code, 6 runs (189 atoms): 2,879 to 3,646 s each on 16 vCPUs (Intel Xeon)."]}